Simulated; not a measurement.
{"step": "RhCl(CO)2* → Rh(CO)2* + Cl*", "covered_by": "CH3*, 12 in the cell, or 7.6 a nm²", "face": "MnP-type RhSi(011)", "about": "Part of a network of reactions for the thermal atomic layer deposition of RhSi on itself. The slab was cut from the crystal at rev-vdW-DF2's lattice (a = 5.570, b = 3.107, c = 6.393 Å), and is 7.0 Å thick, with its lowest 50% of atoms held and Si outermost. In rev-vdW-DF2 it had the lowest surface energy of 38 endings of 9 low-index faces that aren't polar, each in its smallest cell, at chemical potentials midway between those of the film's equilibria with its two neighbouring solids. In rev-vdW-DF2's tests of this slab with Cl, CO and an adatom, a finer k-mesh than the energies' moved an energy of adsorption by up to 0.02 eV (1.2%), and more held layers by 0.05 eV (3.8%), where the percentages are of those energies' mean size. The film is taken to be this form of the crystal, though it may grow in another, or be amorphous.", "method": "Plane-wave PAW DFT in our DFT code. rev-vdW-DF2 made the structures and vibrations, from starts that learned potentials proposed, and r²SCAN+rVV10, optB88-vdW and RPBE are single points on those structures. optB88-vdW is close kin to rev-vdW-DF2, so their agreement shows little. RPBE has no dispersion, so it binds large fragments too weakly, to the slab and to each other. A star marks what is adsorbed. Energies are electronic, with no zero-point energy unless they say so. PET-MAD ran with D3 dispersion. The slab is Rh48Si48, with its lowest 48 atoms held, in a cell of 1.58 nm² by 22.5 Å, with a dipole correction. Its k-mesh is 2×2 shifted for structures and 2×2 shifted for energies, which are extrapolated from a Gaussian smearing of 0.2 eV. Each energy had a search for lower electronic states. rev-vdW-DF2's also tested for a magnet, and the other methods have spin only where it found one. In a bond or a structure the slab's atoms are marked (s) and the layer's (l), and z is from the slab's highest atom under the layer alone. Atoms count as bonded within 1.22 times the sum of their covalent radii plus 0.1 Å, and hollows of different stacking aren't told apart. Wavenumbers are with the slab held still, so by the reduced mass the stretch of a bond to one of its atoms is too low, by up to about half where that atom is much the lighter. The layer is held still too, so the stretch of a heavy atom's bond to one of its light atoms can be several times too low. The layer's copies are spectators, and whatever the equation names is added to them. Every structure has that same count, which stay whole on the slab but are arranged anew, and its energy is taken against the layer alone, as its own search arranged it, which needn't be the lowest way. What is added can squeeze the spectators into the rest of a small cell, which can cost more than on a wide face at this coverage. Only a metal atom that is added, bare or in a complex, may bond to spectators, and not if one of its ligands is their like. Any other bond to one counts as another species, and so as another step. Whether such a layer would form, or last at a process's temperature, isn't tested here. Each reactant and product is at its lowest found, in a cell of its own with the whole layer. But RhCl(CO)2* was sought by landing the free molecule, so a lower form may lie behind a barrier. A path may pass through such a form, and the values still count from the given one.", "the_layer_alone_in_rev-vdW-DF2": {"copies_by_their_bonds": {"C to 1 Si": 8, "C to 1 Rh": 4}}, "search": "The learned potential PET-MAD began 18 scans and 40 guesses with the bonds half made, tried tops in 112 further arrangements of the spectators, and refined the lowest. DFT tried 3 of its lowest paths, and a lower one may exist. Moves between sites, of the spectators too, are taken to be faster than the step.", "known_errors": ["Against 15 barriers of small molecules on Ru, Rh, Ir and NiAl, derived from measurements (three are those of functionals that match molecular beams, one of them RPBE), the mean absolute error was 0.41 eV (46% of the mean size) in rev-vdW-DF2, 0.50 (55%) in r²SCAN+rVV10, 0.35 (39%) in optB88-vdW and 0.16 (18%) in RPBE. On average rev-vdW-DF2 put the 7 from the gas 0.56 eV (77%) too low, the 5 splittings on the surface 0.29 eV (31%) too low and the 3 recombinations 0.28 eV (22%) too high. In rev-vdW-DF2, 29 differences between them of over 0.2 eV (0.87 on average) were 58% off, and 86% had the right sign. So rev-vdW-DF2 missed our pass mark (0.2 eV and 25%, with differences under 50% off and 85% right in sign). RPBE met it. Trends between faces are barely tested. No measured case had a halogen, a precursor or a large ligand, or was on Mo or a silicide.", "In all 26 whole reactions that were checked against tabulated enthalpies (of metal halides, carbonyls and RuO₄), all four methods put the way from the gaseous precursor to the film too far uphill, by a mean 1.6 to 1.9 eV a molecule (47% to 57% of the mean size). Their spread doesn't show this error, and how it's shared among the steps is unknown.", "That check is of clean faces. Among spectators only two values were checked, water's binding among O on Ru and CO's barrier to burning among O on Rh (with 0.44 of a layer, against the measured 0.5), and the mean absolute error was 0.18 eV (20% of the mean size) in rev-vdW-DF2, 0.33 (37%) in r²SCAN+rVV10, 0.18 (21%) in optB88-vdW and 0.27 (30%) in RPBE. These are too few for a pass.", "A lower arrangement may exist. A fragment that is no step's reactant has seldom had such a start.", "Of 161 random states and tops on covered faces, a search twice as long from another seed found one lower by over 0.1 eV for 29 (18%), by 1.12 eV at most, and only a higher one for 25. It found one for 1 of the 2 that had none.", "In 14 random cases with no spin in the narrower cells, VASP's r²SCAN+rVV10 gave the saddles' heights over their two ends within 0.008 eV of this program's on average (1.0% of their mean size), and 0.04 eV at worst."], "outcome": "The top is a saddle that was converged on DFT's forces, with a negative curvature along its mode. DFT relaxations from its two sides gave the structures before and after it. Those could stop at 0.05 eV/Å, so either may be a shelf and no true minimum.", "top_above_the_reactants_eV": {"covered": {"r²SCAN+rVV10": 0.58, "optB88-vdW": 0.56, "RPBE": 0.64}, "clean": {"rev-vdW-DF2": 0.17, "r²SCAN+rVV10": 0.21, "optB88-vdW": 0.09, "RPBE": 0.06}}, "top_above_the_free_molecule_eV": {"covered": {"r²SCAN+rVV10": -1.57, "optB88-vdW": -1.29, "RPBE": 1.19, "signs": "differ, but only by RPBE's"}, "clean": {"rev-vdW-DF2": -3.36, "r²SCAN+rVV10": -3.62, "optB88-vdW": -3.36}}, "rise_of_the_top_from_the_clean_face_eV": {"r²SCAN+rVV10": 2.04, "optB88-vdW": 2.07, "RPBE": 3.13, "signs": "agree"}, "entrance": "PET-MAD pressed the molecule through the layer onto the slab and lifted it off in several ways, and DFT relaxed only the highest point of the lowest one or two, with the height of its centre held and springs that keep its bonds from stretching far, which can raise it. A point whose layer then moved by over 0.8 Å is passed over, so the easiest way in may be lower. It lay 5.2 Å from the slab, and at -0.13 eV against the free molecule in rev-vdW-DF2. So no clear barrier over the gas was seen, but the potential may hide one further in. The layer moved by up to 0.3 Å in that relaxation, so a point further in may lie higher.", "rates": {"about": "By transition-state theory, at kT/h over the highest in free energy of the top and the two sides, with no tunnelling, diffusion or count of equivalent paths. Where two fragments meet, a constant is per site, and is to be multiplied by both coverages. The adsorbate's atoms vibrate harmonically on a rigid slab, with imaginary modes and those under 50 cm⁻¹ raised to that, which understates the entropy of what is loosely bound. They leave out the layer's own vibrations and the entropy of its arrangements. The products apart have no energy here, so no rise to them is counted.", "°C": [200, 300, 400], "forward": {"rev-vdW-DF2_zero_point_change_to_the_top_eV": -0.02, "rev-vdW-DF2_prefactor_over_the_top_at_300_°C_per_s": "1.5e+13", "log10_rate_constant_per_s": {"rev-vdW-DF2": [8.0, 8.9, 9.6], "r²SCAN+rVV10": [7.2, 8.3, 9.1], "optB88-vdW": [7.4, 8.4, 9.2], "RPBE": [6.6, 7.8, 8.6], "range": [1.4, 1.1, 1.0], "range_without_RPBE": [0.8, 0.6, 0.5]}}, "from_the_gas": {"about": "Of an ideal gas that is trapped at every collision, and then either leaves or takes this step, on 15 sites a nm². It assumes a free way to where the path begins, which may be a ready hole in the layer, so the real chance may be orders of magnitude lower.", "collisions_per_site_and_s_at_10_Pa": [5800.0, 5300.0, 4900.0], "log10_chance_per_collision_if_the_way_in_is_free": {"rev-vdW-DF2": [0.0, 0.0, 0.0], "r²SCAN+rVV10": [0.0, 0.0, 0.0], "optB88-vdW": [0.0, 0.0, 0.0], "RPBE": [-19.7, -17.3, -15.6], "range": [19.7, 17.3, 15.6], "range_without_RPBE": [0.0, 0.0, 0.0]}}}, "in_rev-vdW-DF2": {"apart": {"RhCl(CO)2*": "Rh to 4 Rh and 2 Si; C to 1 Rh (×2)"}, "along_the_path": {"before": {"eV_against_the_top_on_the_structures_mesh": -0.04, "parting_Rh1–Cl6_Å": 2.59, "bonded": "Rh to 4 Rh and 2 Si; C to 1 Rh; Cl to 1 Si"}, "top": {"eV_against_the_top_on_the_structures_mesh": 0.0, "parting_Rh1–Cl6_Å": 2.96, "bonded": "Rh to 4 Rh and 2 Si; C to 1 Rh; Cl to 1 Si"}, "after": {"eV_against_the_top_on_the_structures_mesh": -0.3, "parting_Rh1–Cl6_Å": 3.53, "bonded": "Rh to 4 Rh and 2 Si; C to 1 Rh; Cl to 1 Si"}}, "at_the_top": {"bonds_to_the_slab_Å": {"Rh1–Si(s)": [2.36, 2.45], "Rh1–Rh(s)": [2.73, 2.78, 2.86, 2.96], "C4–Rh(s)": [2.07], "Cl6–Si(s)": [2.19]}, "own_bonds_Å": {"Rh1–C2": 1.88, "C2–O3": 1.16, "Rh1–C4": 2.01, "C4–O5": 1.18}, "bader_charge_e": -1.21, "bader_charges_e": {"Rh1": -0.04, "C2": 0.93, "O3": -1.11, "C4": 0.79, "O5": -1.11, "Cl6": -0.66}, "work_function_eV": {"the_layer_alone": 4.35, "with_it": 4.67}, "wavenumbers_cm-1": "19i 79 100 112 125 142 148 168 227 252 317 346 366 431 462 476 1796 1957", "to_the_nearest_spectators_Å": ["O5–H(l) 2.35", "O3–H(l) 2.39", "O5–H(l) 2.60"], "structure_Å": "Rh1 0.00 0.00 0.68; C2 -1.04 -0.82 2.02; O3 -1.51 -1.34 2.94; C4 0.15 1.95 1.16; O5 0.54 2.53 2.11; Cl6 2.12 -1.28 2.29; Si(s) -0.16 0.03 -1.77; Rh(s) -2.43 -0.22 -1.00; Rh(s) 1.91 1.15 -1.12; Rh(s) -0.72 2.25 -0.70; Rh(s) -0.39 -2.25 -0.91; Si(s) 1.89 -1.30 0.11; H(l) 2.68 1.56 2.07; H(l) -3.75 -0.75 2.37; H(l) 1.36 4.95 1.65"}}, "notes": ["In RPBE the reactant lies above the free molecule at this structure, so barriers and rates from that state mean little there."], "doubts": ["Some of these results are doubtful; see the notes after them."], "notes_on_the_results": {"doubts": ["RhCl(CO)2*, with the layer, moves an atom of the slab by about 0.76 Å, so it doesn't simply lie on the face as that was cut.", "On PET-MAD 30 of 112 starts of RhCl(CO)2* on the clean face broke up, so it may split as it lands. Its state is only the lowest that stayed whole."]}, "run_times": ["a search for a fragment's layers with the learned potential PET-MAD (176 atoms): 6,219 s on 16 vCPUs (AMD EPYC).", "anneals by molecular dynamics, and relaxations with a learned potential, and not DFT (144 atoms): 70 s on one shared H100.", "relaxations with a learned potential, and not DFT (144 atoms): 1 s on one shared H100.", "rev-vdW-DF2 relaxation of a slab in our DFT code, 5 runs (144 atoms): 134 to 343 s each on 16 vCPUs (AMD EPYC).", "rev-vdW-DF2 single point on a slab in our DFT code, with a search for lower electronic states, 3 runs (144 to 150 atoms): 70 to 807 s each on 16 vCPUs (AMD EPYC, Intel Xeon).", "a search for a fragment's poses with the learned potential PET-MAD (102 atoms): 1,365 s on 16 vCPUs (AMD EPYC).", "a search for a step's saddles with the learned potential PET-MAD, 2 runs (102 to 150 atoms): 859 to 2,634 s each on 16 vCPUs (AMD EPYC, Intel Xeon).", "a search for a fragment's poses among spectators with the learned potential PET-MAD (150 atoms): 2,415 s on 16 vCPUs (Intel Xeon).", "rev-vdW-DF2 search for a saddle and its ends in our DFT code, with the learned potential PET-MAD choosing the steps (150 atoms): 1,297 s on 16 vCPUs (AMD EPYC).", "r²SCAN+rVV10 single point on a slab in our DFT code, with a search for lower electronic states, 2 runs (144 to 150 atoms): 189 to 496 s each on 16 vCPUs (AMD EPYC, Intel Xeon).", "optB88-vdW single point on a slab in our DFT code, with a search for lower electronic states, 2 runs (144 to 150 atoms): 62 to 100 s each on 16 vCPUs (AMD EPYC, Intel Xeon).", "RPBE single point on a slab in our DFT code, with a search for lower electronic states, 2 runs (144 to 150 atoms): 46 to 68 s each on 16 vCPUs (AMD EPYC, Intel Xeon).", "rev-vdW-DF2 force constants of an adsorbate by finite differences in our DFT code (150 atoms): 1,222 s on 16 vCPUs (Intel Xeon)."]}